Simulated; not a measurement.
{"formula": "CuFeS2", "space_group": "I-42d", "property": "the optical frequencies, with the atoms that move in each", "method": {"name": "lattice dynamics at Γ, starting from the crystal as relaxed in revPBE", "program": "our DFT code", "run_in": "revPBE", "as_run": ["Our DFT code calculated the vibrations at Γ by perturbation theory in revPBE, for the relaxed crystal, in its magnetic order."], "in_general": "The harmonic frequencies at the zone centre of the primitive cell are calculated in the ground state's own method and magnetic order, for a metal or an insulator. They leave out the longitudinal shift, anharmonicity and the rest of the zone, so they can't show that a crystal is stable. Against 15 or more crystals' measurements, r²SCAN's and HSE06's highest frequency was typically 2 or 3% off, more if soft. Our DFT code gives the force constants, or VASP the forces on displaced atoms, from which our own scripts take them. The scripts impose the crystal's symmetry and the acoustic sum rule, and find the modes.", "caveats": ["The ground state's runs didn't search the filling of the open d or f shell, so a state of lower energy, perhaps with a gap, may have been missed."]}, "notes": ["Our DFT code calculated the vibrations at Γ by perturbation theory in revPBE, for the relaxed crystal, in its magnetic order."], "structure": {"cell": {"a": 5.318, "c": 10.485}, "sites": [["Cu", "4a", 0, 0, 0], ["Fe", "4b", 0, 0, 0.5], ["S", "8d", 0.2598, 0.25, 0.125]], "relaxed_in": "revPBE", "starting_structure": "a measured one from the Crystallography Open Database"}, "values": {"lowest_optical_vibration_at_Γ_in_cm⁻¹": 79, "highest_vibration_at_Γ_without_the_longitudinal_shift_in_cm⁻¹": 341}, "notes_on_the_results": {"notes": ["Optical vibrations at Γ in cm⁻¹, each with the element that has the largest share of its kinetic energy: 79 (×2, 76% Cu), 88 (64% Cu), 89 (46% Cu), 103 (×2, 52% Fe), 170 (×2, 47% Cu), 180 (50% Fe), 242 (76% S), 245 (×2, 78% S), 267 (100% S), 275 (100% S), 294 (×2, 61% S), 311 (71% S), 312 (100% S), 328 (×2, 69% S), 341 (72% S). In a polar crystal these are the transverse frequencies.", "Each element's frequency in cm⁻¹, if one of its atoms moved in every primitive cell, all in step, with the other atoms held, as a root mean square over sites and directions: Cu 128, Fe 206 and S 260. The root mean square of all the frequencies at Γ, with the three acoustic ones as zero, is 220 cm⁻¹."]}, "run_times": {"this_calculation": ["Our DFT code, revPBE DFPT Γ-point phonons with their ground state (8 atoms, 600 k-points, spin-polarised): 5.4 min on 16 vCPUs (AMD EPYC)."]}}